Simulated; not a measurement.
{"formula": "Sr3InO", "space_group": "P6_3/mmc", "property": "Bader charges", "method": {"name": "r²SCAN+rVV10, with Bader's analysis of the density", "program": "our DFT code", "known_error": "In our tests on over 100 crystals, our DFT code's and VASP's mean charges of an element differed by 0.01 e in the median, and by about 0.3 e at most, in perchlorates, where our DFT code's match a calculation with all the electrons."}, "notes": ["A Bader charge is not an oxidation state: in a salt it's usually smaller, and in an alloy it also counts how the atoms share the space.", "Our own script averages the atoms' charges, and gives any maximum of the density on a bond between two like atoms of a non-metal or metalloid to those atoms.", "Electrons between the atoms, as in an electride, count as an atom's unless the density has a maximum there.", "The remaining notes are on the crystal's structure and ground state.", "r²SCAN+rVV10 can give a metal moments that are too large, or that the real one lacks, and can choose the wrong order."], "structure": {"cell": {"a": 7.335, "c": 6.153}, "sites": [["Sr", "6h", 0.8407, 0.6814, 0.25], ["In", "2c", "1/3", "2/3", 0.25], ["O", "2a", 0, 0, 0]], "relaxed_in": "r²SCAN+rVV10", "starting_structure": "a calculated one from the Alexandria database"}, "values": {"mean_charges_e": {"Sr": 1.3, "In": -2.37, "O": -1.54}, "mean_basin_volumes_Å3": {"Sr": 21.7, "In": 62.1, "O": 16.0}}, "ground_state": {"method": "r²SCAN+rVV10", "program": "our DFT code", "energy_above_hull_meV_per_atom": 21, "magnetic_order": "ferromagnetic"}, "notes_on_the_results": {"notes": ["The remaining notes are on the crystal's structure and ground state.", "The crystal's relaxation began in space group C2/m with 10 atoms in the primitive cell, and ended within 0.03 Å of the higher symmetry of space group P6_3/mmc.", "The crystal lies 21 meV per atom above another structure of this formula, one from OQMD in space group Pm-3m."]}, "run_times": {"this_property": ["Our DFT code, r²SCAN+rVV10 single point with Bader charges (10 atoms, 384 k-points, spin-polarised): 57 s on 16 vCPUs (AMD EPYC)."]}}